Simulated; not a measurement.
{"formula": "PbInCl3", "space_group": "R-3", "property": "effective masses", "method": {"name": "r²SCAN+rVV10 without spin–orbit coupling or phonons, as the bare bands' conductivity masses, averaged over each edge's carriers at 300 K", "program": "The DFT code and BoltzTraP2 26.3.1"}, "notes": ["A carrier's mass is the harmonic mean over directions.", "The distance to the next band is the least at one k-point, among the states within 0.1 eV of the edge.", "Spin–orbit coupling on its heavy atoms can change the masses markedly.", "Coordinates of k are in the reciprocal axes of the conventional cell.", "The remaining notes are on the crystal's structure and ground state.", "Without spin–orbit coupling, the gap in r²SCAN+rVV10 of a halide of Tl or Pb is typically about 10% too narrow.", "With spin–orbit coupling a gap in r²SCAN+rVV10 is usually too narrow, so it needn't be nearer the real one than the gap without."], "caution": "Some of these results are doubtful; see the notes after them.", "values": {"electron_mass_mₑ": 1.4, "electron_masses_by_direction_mₑ": {"in the ab plane": 3.9, "along c": 0.6}, "electron_density_of_states_mass_mₑ": 2.3, "effective_density_of_conduction_states_at_300_K_per_cm3": 8.6e+19, "conduction_bottom_at": "zone-boundary point k = (0, 0, 1.5)", "distance_to_the_next_conduction_band_eV": 0.3, "hole_mass_mₑ": 3.6, "hole_masses_by_direction_mₑ": {"in the ab plane": 4.8, "along c": 2.4}, "hole_density_of_states_mass_mₑ": 4.4, "effective_density_of_valence_states_at_300_K_per_cm3": 2.3e+20, "valence_top_at": "Γ", "distance_to_the_next_valence_band_eV": 0.85}, "structure": {"cell": {"a": 7.922, "c": 16.548}, "sites": [["Pb", "6c", 0, 0, 0.146], ["In", "6c", 0, 0, 0.3926], ["Cl", "18f", 0.0528, 0.4185, 0.4088]], "relaxed_in": "r²SCAN+rVV10", "starting_structure": "a calculated one from the Alexandria database"}, "ground_state": {"method": "r²SCAN+rVV10", "program": "dft", "energy_above_hull_meV_per_atom": 62, "magnetic_order": "none"}, "notes_on_the_results": {"notes": ["The remaining notes are on the crystal's structure and ground state.", "The crystal's relaxation moved far from the starting structure.", "Another structure of this formula, one from the Materials Project in space group Cmcm, lies 14 meV per atom below the crystal."], "on_the_method": {"known_error": "We have no test on bands as narrow as its holes', whose masses depend strongly on the functional, and whose real carriers often hop as small polarons."}}, "run_times": {"this_property": ["r²SCAN+rVV10 single point with band energies (10 atoms, 50 k-points, bands at 30 k-points): 18 s on 4 vCPUs (Intel Xeon).", "r²SCAN+rVV10 single point with band energies, 4 runs (10 atoms, 50 k-points): from 11 s (bands at 262 k-points) to 26 s (bands at 320 k-points) on 16 vCPUs (Intel Xeon), summing to 78 s.", "BoltzTraP2, band interpolation and Boltzmann transport (10 atoms, 4 bands, 484 irreducible k-points): 3 s on 4 vCPUs (AMD EPYC).", "Together these used 22 vCPU-minutes."]}}